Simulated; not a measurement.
{"formula": "Na3TiCl7", "space_group": "Cm", "property": "relaxed structure and formation energy", "method": {"name": "r²SCAN+rVV10", "program": "dft"}, "notes": ["The hull is built from a list of measured and predicted phases of these elements, in the same method. Most of those were relaxed by a learned potential and then loosely by DFT, which in a few left the potential's cell as it was.", "In our tests the cohesive energies of 22 transition metals missed by 0.4 eV per atom on average, and a compound carries its elements' errors in proportion.", "A label such as Na1 counts that element's sites, in the structure's order.", "The formation energy is relative to bcc Na, ω-Ti (lower in r²SCAN+rVV10 than its usual form) and Cl₂ molecules.", "Our list of phases has no other structure of this formula, so none was compared.", "The gap of a halide in r²SCAN+rVV10 is typically 25 to 35% too narrow, by our tests."], "caution": "Some of these results are doubtful; see the notes after them.", "structure": {"cell": {"a": 9.015, "b": 9.427, "c": 6.412, "beta": 106.78}, "sites": [["Na", "2a", 0, 0, 0], ["Na", "4b", -0.0196, 0.2733, 0.5276], ["Ti", "2a", 0.4891, 0, 0.0336], ["Cl", "2a", -0.0138, 0, 0.5722], ["Cl", "2a", 0.329, 0, 0.2739], ["Cl", "2a", 0.6429, 0, 0.7936], ["Cl", "4b", 0.1465, 0.3225, 0.2425], ["Cl", "4b", 0.3312, 0.1785, 0.8339]], "relaxed_in": "r²SCAN+rVV10", "before_relaxation": {"source": "a calculated one from the Alexandria database", "space_group": "Cm", "cell": {"a": 11.007, "b": 9.155, "c": 6.758, "beta": 106.31}, "sites": [["Na", "2a", 0, 0, 0], ["Na", "4b", 0.1156, 0.2793, 0.6489], ["Ti", "2a", 0.6045, 0, 0.156], ["Cl", "2a", 0.0756, 0, 0.6585], ["Cl", "2a", 0.4766, 0, 0.3774], ["Cl", "2a", 0.7373, 0, 0.9104], ["Cl", "4b", 0.2349, 0.317, 0.3364], ["Cl", "4b", 0.4753, 0.1807, 0.9424]]}}, "values": {"formation_energy_eV_per_atom": -1.97, "energy_above_hull_meV_per_atom": 72, "cohesive_energy_eV_per_atom": 3.56, "band_gap_eV": 1.65, "gap_is_direct": true, "least_direct_gap_eV": 1.65, "density_g_per_cm3": 2.32, "volume_Å3_per_atom": 23.71, "magnetic_order": "none", "dimensions_of_bonding": 3, "is_polar": true, "nearest_neighbours_Å": {"Ti–Cl": 2.33, "Na–Cl": 2.59}, "neighbours": {"Na1": "7 Cl at 2.71 to 3.50 Å [1 more Cl at 3.71 Å]", "Na2": "7 Cl at 2.59 to 3.33 Å", "Ti": "6 Cl (2 at 2.33, 3 at 2.35 and 1 at 2.40 Å) [TiCl₆ octahedron]", "Cl1": "3 Na (2 at 2.59 and 1 at 2.71 Å)", "Cl2 and Cl3": "1 Ti at 2.35 to 2.40 Å and 3 Na at 2.79 to 3.11 Å", "Cl4 and Cl5": "1 Ti at 2.33 to 2.35 Å and 3 Na (1 at 2.72 and 2 at 3.17 to 3.50 Å)"}, "shortest_distances_of_other_pairs_Å": {"Na–Ti": 3.84, "Na–Na": 3.94}, "lowest_mixture_of_other_formulas": [{"formula": "Na2TiCl6", "space_group": "P2_1/c", "share_of_atoms": 0.818, "formation_energy_eV_per_atom": -2.019, "structure_is_from": "Alexandria"}, {"formula": "NaCl", "space_group": "Fm-3m", "share_of_atoms": 0.182, "formation_energy_eV_per_atom": -2.147, "structure_is_from": "the Materials Project"}], "energy_above_that_mixture_meV_per_atom": 72}, "notes_on_the_results": {"notes": ["DFT reaches this structure both by itself and after a learned potential has taken the relaxation's first steps. No distortion of lower symmetry was looked for, except any that an order of spins or orbitals brings, so the crystal may be unstable against one.", "The crystal's relaxation moved far from the starting structure.", "Through its 7 Cl, each Na shares edges with 6 Na and 2 Ti, and corners with 2 Na and 2 Ti. Through its 6 Cl, Ti shares edges with 6 Na, and corners with 6 Na.", "No moments survive from a start with parallel spins.", "The band gap is direct, at Γ."], "on_the_method": {"known_error": "On compounds with a large volume per atom in our tests, it missed measured formation enthalpies by 0.06 eV per atom and volumes by 1.7% on average. Its competing phases and elements may have used any of our builds. Put on one zero, their energies agreed within 0.13 meV per atom in nine of ten, but about one magnetic run in fifty ended in another state."}}, "run_times": {"relaxation_and_ground_state": ["The learned potential PET-MAD, first guess at the structure, which DFT may not use (11 atoms): 14 s on 4 vCPUs (AMD EPYC).", "r²SCAN+rVV10 single point, 2 runs (11 atoms, spin-polarised): 27 s (40 k-points) and 31 s (30 k-points) on 4 vCPUs (Intel Xeon).", "r²SCAN+rVV10 single point (11 atoms, 160 k-points): 13 s on 16 vCPUs (Intel Xeon).", "r²SCAN+rVV10 relaxation, 3 runs (11 atoms): from 5 s (40 k-points, 2 steps) to 9 s (40 k-points, 8 steps) on 16 vCPUs (Intel Xeon), summing to 22 s.", "r²SCAN+rVV10 relaxation (11 atoms, 3×3×3 k-mesh, 2 steps): 13 s on 4 vCPUs (Intel Xeon).", "r²SCAN+rVV10 single point with band energies (11 atoms, 40 k-points, bands at 106 k-points): 11 s on 16 vCPUs (Intel Xeon).", "r²SCAN+rVV10 single point with band energies (11 atoms, 40 k-points, bands at 5 k-points): 14 s on 4 vCPUs (Intel Xeon).", "Together these used 19 vCPU-minutes."]}}